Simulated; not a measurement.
{"formula": "SrCrTeO6", "space_group": "P312", "property": "surface energy and band edges", "of": {"face": "(1 0 -1 1)", "terminations": ["2 O, with Te at 0.48 Å and O at 0.85 Å beneath it as cut", "O, with O at 0.11 Å and Cr at 0.52 Å beneath it as cut"]}, "method": {"name": "r²SCAN on a slab, with HSE06 for the band edges that are marked so", "program": "dft"}, "notes": ["The cut breaks 5.6 Sr–O (2.52 to 2.53 Å), 2.8 Cr–O (1.84 Å) and 2.8 Te–O (1.91 Å) bonds per nm², for the two new faces together.", "The slab's two sides differ, so its energy and stress are their means, and any pair of numbers is in the order of the terminations.", "The slab is bare and stoichiometric. A learned potential (PET-OMat) chose its cut and starting positions, from which r²SCAN relaxed it, with its middle held.", "The values leave out spin–orbit coupling.", "The remaining notes are on the crystal's structure and ground state.", "r²SCAN can choose the wrong magnetic order, or give one to a crystal that really has none."], "caution": "Some of these results are doubtful; see the notes after them.", "values": {"mean_surface_energy_J_per_m2": null, "ionisation_energy_eV": null, "electron_affinity_eV": null}, "structure": {"cell": {"a": 5.118, "c": 5.395}, "sites": [["Sr", "1a", 0, 0, 0], ["Cr", "1d", "1/3", "2/3", 0.5], ["Te", "1f", "2/3", "1/3", 0.5], ["O", "6l", 0.002, 0.3846, 0.7002]], "relaxed_in": "r²SCAN", "starting_structure": "a calculated one, made by putting other elements into a structure from the Materials Project or the Crystallography Open Database and relaxing it with the learned potential PET-OMat", "slab": {"atoms": 108, "thickness_A": 20.6, "surface_cell": {"a": 7.42, "b": 10.16, "gamma": 70.6}}}, "ground_state": {"method": "r²SCAN", "program": "dft", "energy_above_hull_meV_per_atom": 13, "magnetic_order": "antiferromagnetic"}, "notes_on_the_results": {"notes": ["Those differ slightly, which adds to the error of any difference between the runs, and can by itself fail a check.", "The slab, or the cell that it's set against, may not have kept the crystal's state of spins and orbitals, since the slab has under a quarter of that cell's gap. So its figures are unreliable, and none is given as a value.", "The remaining notes are on the crystal's structure and ground state.", "In its magnetic order, a distortion strains the crystal by up to 1.2% and shifts atoms by up to 0.08 Å, which is averaged out in the structure that is given.", "Without a U, the gap in r²SCAN of a compound with moments on an open d shell can be several times too narrow."], "on_the_method": {"known_error": "None applies, since it gives no value."}}, "run_times": {"this_property": ["The learned potential PET-OMat, first guess at the structure, which DFT may not use (36 atoms): 9 s on 4 vCPUs (AMD EPYC).", "The learned potential PET-OMat, screening and relaxations of candidate slabs, 5 runs: from 9 s (at most 96 atoms) to 9.3 min (at most 200 atoms, 7 faces) on 16 vCPUs (AMD EPYC), summing to 20 min.", "r²SCAN single point, 20 runs (spin-polarised): from 46 s (72 atoms, 6 k-points, cell with vacuum) to 32 min (180 atoms, 30 k-points, cell with vacuum) on 16 vCPUs, summing to 2.4 h.", "r²SCAN single point (36 atoms, 480 k-points, spin-polarised): 4.3 min on 16 vCPUs (AMD EPYC).", "r²SCAN single point, 4 runs (spin-polarised): from 6 s (72 atoms, 12 k-points, cell with vacuum) to 17 s (72 atoms, 48 k-points, cell with vacuum) on one H100 GPU, summing to 47 s.", "r²SCAN single point (36 atoms, 84 k-points, spin-polarised): 2.6 min on 4 vCPUs (Intel Xeon 6975P-C).", "r²SCAN relaxation in a fixed cell, 3 runs (72 atoms, spin-polarised, cell with vacuum): from 2.5 min (9 k-points, 7 steps) to 10 min (20 k-points, 6 steps) on 16 vCPUs, summing to 17 min.", "r²SCAN relaxation in a fixed cell, 2 runs (72 atoms, spin-polarised, cell with vacuum): 12 s (20 k-points, 5 steps) and 13 s (9 k-points, 10 steps) on one H100 GPU.", "r²SCAN relaxation in a fixed cell, 5 runs (108 atoms, spin-polarised, cell with vacuum): from 4.7 min (9 k-points, 8 steps) to 20 min (16 k-points, 8 steps) on 16 vCPUs, summing to 62 min.", "r²SCAN relaxation in a fixed cell (180 atoms, 16 k-points, spin-polarised, cell with vacuum, 11 steps): 21 min on 32 vCPUs (Intel Xeon).", "r²SCAN single point with band energies, 5 runs (spin-polarised): from 15 s (36 atoms, 16 k-points, bands at 1 k-point) to 40 min (108 atoms, 48 k-points, bands at 17 k-points, cell with vacuum) on 16 vCPUs, summing to 61 min.", "HSE06 single point with band energies (36 atoms, 16 k-points, bands at 2 k-points, spin-polarised): 3.4 min on 16 vCPUs (Intel Xeon).", "HSE06 single point, 2 runs (72 atoms, spin-polarised, cell with vacuum): 3.7 min (4 k-points) and 16 min (6 k-points) on 16 vCPUs (AMD EPYC).", "HSE06 single point (108 atoms, 4 k-points, spin-polarised, cell with vacuum): 5.6 min on 32 vCPUs (AMD EPYC).", "HSE06 single point (72 atoms, 6 k-points, spin-polarised, cell with vacuum): 3.3 h on 32 vCPUs (AMD EPYC).", "Together these used 208 vCPU-hours and 71 s of an H100.", "These runs were for 5 cuts of its faces together."]}}